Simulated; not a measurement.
{"formula": "La2MgGe3", "space_group": "Pnma", "property": "relaxed structure and formation energy", "method": {"name": "r²SCAN", "program": "dft", "known_error": "On alloys and other crystals with few anions or none in our tests, it missed measured formation enthalpies by 0.05 eV per atom and volumes by 1.5% on average. Its competing phases and elements may have used any of our builds. Put on one zero, their energies agreed within 0.13 meV per atom in nine of ten, but about one magnetic run in fifty ended in another state."}, "notes": ["A learned potential took the relaxation's first steps, and DFT finished it. No distortion of lower symmetry was looked for, except any that an order of spins or orbitals brings, so the crystal may be unstable against one.", "The hull is built from a list of measured and predicted phases of these elements, in the same method. Most of those were relaxed by a learned potential and then loosely by DFT, which in a few left the potential's cell as it was.", "A label such as La1 counts that element's sites, in the structure's order.", "The formation energy is relative to double hcp La, hcp Mg and diamond Ge.", "Our list of phases has no other structure of this formula, so none was compared."], "caution": "Some of these results are doubtful; see the notes after them.", "structure": {"cell": {"a": 7.069, "b": 4.504, "c": 19.046}, "sites": [["La", "4c", 0.1629, 0.25, 0.0812], ["La", "4c", 0.1962, 0.25, 0.2999], ["Mg", "4c", 0.4488, 0.25, 0.9403], ["Ge", "4c", 0.129, 0.25, 0.6883], ["Ge", "4c", 0.2453, 0.25, 0.467], ["Ge", "4c", 0.4872, 0.25, 0.6901]], "relaxed_in": "r²SCAN", "before_relaxation": {"source": "a calculated one from the Alexandria database", "space_group": "Pnma", "cell": {"a": 7.059, "b": 4.516, "c": 19.035}, "sites": [["La", "4c", 0.1666, 0.25, 0.0824], ["La", "4c", 0.1886, 0.25, 0.2989], ["Mg", "4c", 0.4476, 0.25, 0.9391], ["Ge", "4c", 0.1348, 0.25, 0.6888], ["Ge", "4c", 0.2483, 0.25, 0.4666], ["Ge", "4c", 0.4986, 0.25, 0.6865]]}}, "values": {"formation_energy_eV_per_atom": -0.812, "energy_above_hull_meV_per_atom": 0, "cohesive_energy_eV_per_atom": 4.35, "band_gap_eV": 0.0, "states_at_fermi_level_per_eV_per_atom": 0.11, "unenhanced_sommerfeld_coefficient_mJ_per_K2_per_mol_of_atoms": 0.26, "density_g_per_cm3": 5.7, "volume_Å3_per_atom": 25.27, "magnetic_order": "none", "dimensions_of_bonding": 3, "is_polar": false, "nearest_neighbours_Å": {"Ge–Ge": 2.52, "Mg–Ge": 2.69, "La–Ge": 3.09}, "neighbours": {"La1": "7 Ge at 3.09 to 3.38 Å, 3 Mg (1 at 3.36 and 2 at 3.57 Å) and 1 La at 4.00 Å", "La2": "9 Ge at 3.18 to 3.34 Å, 2 Mg at 3.64 Å and 3 La (1 at 4.00 and 2 at 4.01 Å)", "Mg": "4 Ge (2 at 2.69, 1 at 2.74 and 1 at 2.76 Å), 2 Mg at 3.28 Å and 5 La (1 at 3.36, 2 at 3.57 and 2 at 3.64 Å)", "Ge1": "2 Ge at 2.52 and 2.53 Å, 1 Mg at 2.76 Å and 6 La (2 at 3.23, 2 at 3.33 and 2 at 3.38 Å)", "Ge2": "3 Mg (2 at 2.69 and 1 at 2.74 Å) and 4 La (1 at 3.09 and 3 at 3.20 Å)", "Ge3": "2 Ge at 2.52 and 2.53 Å (114° apart) and 6 La (2 at 3.18, 2 at 3.24 and 2 at 3.34 Å)"}, "lowest_mixture_of_other_formulas": [{"formula": "La4Mg5Ge6", "space_group": "Cmc2_1", "share_of_atoms": 0.5, "formation_energy_eV_per_atom": -0.749}, {"formula": "La3Ge5", "space_group": "Fdd2", "share_of_atoms": 0.4, "formation_energy_eV_per_atom": -0.855, "structure_is_from": "the Materials Project"}, {"formula": "LaGe", "space_group": "Cmcm", "share_of_atoms": 0.1, "formation_energy_eV_per_atom": -0.942, "structure_is_from": "the Materials Project"}], "energy_above_that_mixture_meV_per_atom": -1}, "notes_on_the_results": {"notes": ["The states at the Fermi level are averaged over about 0.1 eV. Its bands overlap so little that this average may be what gives it most of them, so they and the Sommerfeld coefficient are only rough.", "The relaxed crystal is itself among the listed phases, one from Alexandria.", "No lower state came from starting with parallel spins.", "It has no gap, as the valence and conduction bands overlap, by at least 0.11 eV.", "Its bands, in r²SCAN, touch or overlap only slightly, and that functional can close a real gap."]}, "run_times": {"relaxation_and_ground_state": ["The learned potential PET-MAD, first guess at the structure, which DFT may not use (24 atoms): 10 s on 4 vCPUs (Intel Xeon).", "r²SCAN single point, 2 runs (24 atoms): 41 s (56 k-points, light settings) and 63 s (16 k-points, spin-polarised) on 4 vCPUs (Intel Xeon).", "r²SCAN single point, 3 runs (24 atoms): from 21 s (56 k-points, spin-polarised, light settings) to 38 s (160 k-points) on 16 vCPUs (Intel Xeon), summing to 87 s.", "r²SCAN relaxation (24 atoms, 60 k-points, 7 steps): 26 s on 16 vCPUs (AMD EPYC).", "r²SCAN single point with band energies, 3 runs (24 atoms, 80 k-points): from 31 s (bands at 51 k-points) to 54 s (bands at 48 k-points) on 16 vCPUs, summing to 2.0 min.", "Together these used 70 vCPU-minutes."]}}